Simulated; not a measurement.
{"material": "amorphous C₅₀Si₃₃N₁₇ at 2.460 g/cm³", "nominal_atomic_percent": {"C": 50.0, "N": 17.0, "Si": 33.0}, "how_its_cells_were_made": "Learned potentials (NEPs) cooled 6 melts of about 100 atoms (starting temperature 3700 to 4200 K) at 8.2 to 33 K/ps, at the stated density. Of several coolings of each, the amorphous one of lowest energy was annealed by the learned potential PET-MAD. The amorphous ones were 6 from NEP89. VASP, in r²SCAN+rVV10 without spin, then relaxed each glass's atoms at 0 K. Springs hindered gas molecules from forming while it was hot. The density is an input. So fast a quench leaves far more dangling bonds than a real film has, and the composition may really crystallise or unmix.", "cell": "Number 3 of 6. One cell's values scatter about the glass's.", "atoms_in_the_cell": {"C": 48, "N": 16, "Si": 32}, "structure": {"method": "A learned potential's quench, last relaxed in r²SCAN+rVV10 by our DFT code.", "cubic_cell_side_angstrom": 10.468, "positions_angstrom": {"C": [[4.42, 8.69, 4.52], [0.91, 7.14, 7.84], [5.21, 3.0, 0.03], [6.03, 3.06, 4.79], [8.15, 4.64, 2.19], [6.01, 1.92, 10.11], [1.36, 6.89, 9.15], [6.68, 8.17, 1.23], [1.14, 10.01, 3.66], [6.76, 1.14, 0.67], [6.68, 1.93, 4.14], [8.27, 3.66, 1.33], [3.18, 5.65, 0.91], [2.7, 8.26, 2.36], [6.83, 6.4, 3.5], [8.07, 5.82, 2.84], [0.51, 6.48, 4.15], [2.25, 9.22, 3.51], [9.28, 9.66, 7.75], [4.95, 3.48, 4.02], [2.76, 3.2, 9.46], [9.72, 1.49, 8.83], [1.9, 2.19, 9.23], [10.23, 0.06, 8.33], [6.43, 5.7, 0.29], [1.32, 6.74, 6.5], [5.88, 1.58, 3.04], [4.73, 3.39, 1.41], [7.57, 4.64, 7.47], [4.81, 2.61, 2.82], [5.71, 8.85, 1.9], [5.37, 6.13, 3.06], [2.54, 6.16, 6.12], [7.88, 3.71, 8.45], [9.32, 8.42, 10.24], [4.42, 0.19, 7.84], [6.74, 7.03, 0.35], [2.99, 10.45, 5.64], [9.46, 1.99, 5.9], [0.36, 1.79, 5.99], [0.32, 6.97, 5.45], [3.31, 9.46, 4.57], [3.72, 0.14, 6.74], [6.93, 7.33, 4.49], [9.82, 1.32, 10.39], [2.74, 5.78, 4.77], [9.66, 7.72, 5.73], [1.74, 5.95, 3.79]], "N": [[6.54, 9.22, 8.91], [9.13, 1.1, 2.72], [5.14, 5.38, 6.01], [3.86, 0.33, 1.6], [0.33, 6.42, 1.44], [4.77, 7.83, 7.22], [7.03, 9.04, 6.25], [3.75, 8.37, 9.94], [9.3, 8.48, 2.62], [1.48, 10.21, 0.42], [1.99, 2.48, 1.6], [8.78, 10.09, 4.62], [9.14, 5.67, 9.65], [4.09, 5.62, 8.69], [7.11, 1.14, 7.43], [5.16, 3.13, 7.62]], "Si": [[1.67, 0.99, 4.76], [4.33, 3.9, 8.9], [9.83, 10.0, 3.25], [6.11, 4.03, 6.42], [5.69, 8.17, 5.71], [3.1, 1.6, 2.66], [2.93, 3.73, 0.8], [7.45, 9.95, 7.58], [2.99, 9.41, 0.85], [7.91, 4.57, 10.17], [8.32, 6.21, 8.15], [8.51, 1.75, 1.21], [3.11, 6.63, 9.77], [9.72, 7.9, 7.49], [10.41, 9.93, 10.1], [4.13, 6.24, 7.09], [4.52, 7.87, 2.89], [10.32, 6.78, 10.29], [8.41, 1.28, 4.39], [8.36, 8.91, 1.24], [9.74, 6.78, 2.79], [4.79, 8.94, 8.59], [5.67, 1.59, 8.24], [1.98, 6.52, 2.05], [8.49, 2.14, 7.66], [1.19, 1.52, 0.36], [4.46, 5.19, 4.43], [7.59, 7.94, 9.43], [5.62, 0.21, 1.83], [0.85, 1.56, 7.83], [5.05, 5.26, 1.46], [8.21, 8.54, 5.08]]}}, "density": {"method": "It's an input.", "g_per_cm3": 2.46}, "pressure": {"method": "The static pressure at that density, in r²SCAN+rVV10 by our DFT code.", "known_error": "It was within 1.5 GPa of VASP's in 19 films. It depends on the quench, and isn't a prediction of a deposited film's stress.", "gpa": -2.1}, "thermal_conductivity": {"method": "Calculated by the harmonic theory of Allen and Feldman, in r²SCAN+rVV10 without spin, by our plane-wave PAW DFT code. That relaxed the cell's atoms again at its volume, to 0.003 eV/Å, and found its force constants by perturbation theory, at 500 eV and the k-point (¼, ¼, ¼). They were interpolated to 4×4×4 wavevectors. The long-ranged forces of the Born charges are left out in this cell, where the filled and empty levels at that k-point, which may be a defect's, lie within 0.5 eV, and the levels there are smeared by 0.05 eV. A mode's diffusivity sums its couplings to the others by the heat flux, and we gave that sum's delta function a Gaussian's standard deviation of 2 meV, which is four spacings of the lower half of the modes. The modes have Bose–Einstein statistics, and the structure is frozen at every temperature. Anharmonicity, the long free paths of sound waves, any electrons' heat and a film's interfaces are left out.", "known_error": "It failed its check, and can read far too low. For 17 films of silicon nitride, silicon and carbon at room temperature, it gave a median 0.7 of the measured value, and 0.4 to 1.0 for eight in ten. It told them apart no better than one constant does. Hydrogenated silicon came out at a third of the measured value, and a bulk diamond-like carbon at under a tenth. Three carbon films read 0.8 to 1.5 at room temperature, and 0.4 to 0.9 at 100 K.", "cautions": ["Some of these results are doubtful; see the notes after them."], "at_300_k_w_per_m_k": 1.15, "along_x_y_and_z_at_300_k_w_per_m_k": [1.25, 1.04, 1.15], "by_temperature_w_per_m_k": {"100 K": 0.439, "150 K": 0.709, "200 K": 0.909, "250 K": 1.05, "300 K": 1.15, "400 K": 1.27, "500 K": 1.34, "600 K": 1.38}, "notes_on_the_results": {"cautions": ["In this cell, halving or doubling the Gaussian changes the value at 100 K by 16%."]}}, "run_times": ["r²SCAN+rVV10 relaxation, perturbation theory and Allen–Feldman sums in our DFT code (96 atoms): 389 s on 16 vCPUs (AMD EPYC)."]}